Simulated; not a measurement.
{"title": "Diffusion of Be through CsCl-type RuSi, by Ru vacancies", "series": ["Be in silicides, on a metal's site", "Guests in CsCl-type RuSi, on the Ru site"], "method": "Plane-wave PAW DFT in our DFT code, in a neutral periodic cell of the ideal crystal, of fixed size, at 0 K, with no zero-point energy or spin–orbit coupling. The learned potential PET-OMat-S 1.0 proposed starting structures, and gives none of the values. r²SCAN relaxed them with quicker settings: a 2×2×2 k-mesh, a smearing of 0.2 eV, coarser grids, larger cores for a host's late metals, and plane waves that fade out around 390 eV. r²SCAN's energies are single points at those structures, on a 6×6×6 mesh (interpolated from a coarser one) with that cutoff at 450 eV and a search for lower electronic and magnetic states, and are extrapolated from a smearing of 0.1 eV to none. PBEsol, RPBE and optB86b-vdW gave single points on the coarse mesh, with spin only where r²SCAN has moments and with those structures stretched to each one's own lattice, and take r²SCAN's correction for the mesh.", "search": "The potential found 7 forms and tried 56 paths between them. r²SCAN then made 10 relaxations, screened the saddles that could matter by single points, and made 5 climbing-image elastic bands, from bent starts. No saddle's vibrations were calculated. The search allows one vacancy, within 5.3 Å of the guest, and at most one host atom on a wrong site, so it leaves out clusters of vacancies. This is diffusion through the perfect lattice, while in a real film grain boundaries are often much faster.", "definitions": "The migration barrier is the highest saddle of the lowest path found on which the guest can travel without end, over the defect's lowest form. The pair has to travel as a whole, so the vacancy must also get round the guest, or leave it and come back. A binding energy is positive where the two attract. The activation energies are the highest saddle over the lone guest on its site, with and without the cost of making the vacancy, and hold at low temperature while few guests are paired. But where a vacancy costs less than the binding energy, most guests on these sites are paired in equilibrium, so the one with equilibrium vacancies counts from the pair, and equals the migration barrier. Clusters aren't allowed for. A guest that prefers another sort of site has to pay that difference too. A removed host atom goes to a reservoir at either of two limits. Each is where the host meets that pure element (hexagonal close-packed Ru; diamond-cubic Si) or, if that comes first, where the other element's vacancies cost nothing. Each method has its own limits, which are named as in r²SCAN. These are outer bounds, which ignore antisites, the host's other compounds and any that the guest would form. A relaxation volume is by how much the defect would swell a free crystal, and directions are on the conventional cell's three axes.", "known_errors": "Against measurements, the main method's activation energies with equilibrium vacancies, taken at a pure element's chemical potential or midway between the two and not at these records' narrower limits, were 51% off on average (2.25 eV, and at worst 101% too high, for Mo in MoSi₂) for 10 cases in TiC, ZrC, NbC, NiAl, MoSi₂, TiSi₂, CoSi₂ and TiN, and 9 were too high. That misses our mark for the values. The other functionals erred alike. The cell's size and the search's limits explain a part. The rest, which wasn't tested, is probably that real samples are off stoichiometry, and diffuse by clusters of defects or along boundaries. So diffusion in a real film may be many decades faster. The barrier wasn't checked apart from the other terms. In tests, a final mesh 1.6 times as dense moved 9 barriers by 0.01 eV on average (0.4% of their size, and 0.03 eV at most), and 21 vacancies' formation energies by 0.03 eV on average (1.4% of their size, and 0.13 eV at most). Cells of twice the size moved 14 barriers by 0.09 eV on average (3.0% of their size, and 0.39 eV at most), and 12 vacancies' formation energies by 0.07 eV on average (2.3% of their size, and 0.29 eV at most). VASP in our DFT code's place moved 7 barriers by 0.01 eV on average (0.3% of their size, and 0.02 eV at most), and 4 vacancies' formation energies by 0.01 eV on average (0.3% of their size, and 0.02 eV at most). The search can miss a lower path or form. Of 53 routes that a test searched again, twice as hard and with other potentials, 4 ended with a saddle or a resting form over 0.1 eV lower, and 2 with one that much higher, by up to 23% of the barrier. Binding energies are less sure in proportion. The denser mesh moved 7 of them by 0.03 eV on average (9% of their size, and 0.06 eV at most), and the larger cells moved 10 by 0.04 eV (10%, and 0.14 eV at most).", "doubts": ["Some of these results are doubtful; see the notes after them."], "host": {"name": "CsCl-type RuSi", "structure": "CsCl type", "space_group": "Pm-3m (221)", "r²SCAN lattice constants, Å": [2.914, 2.914, 2.914], "r²SCAN bulk modulus, GPa": 279, "supercell": "108 sites, at least 12.36 Å from their images", "formation energy, eV per atom": {"r²SCAN": -0.65, "PBEsol": -0.71, "RPBE": -0.6, "optB86b-vdW": -0.59}, "r²SCAN mean Bader charges, e": {"Ru": -0.78, "Si": 0.78}, "r²SCAN chemical potentials, in eV from the pure elements'": {"Si-rich": {"Ru": -1.3, "Si": 0.0}}}, "values": {"migration barrier, eV": {"r²SCAN": 3.38, "PBEsol": 3.35, "RPBE": 2.96, "optB86b-vdW": 3.05}, "vacancy's formation energy, eV": {"against pure Ru": {"r²SCAN": 1.98, "PBEsol": 2.03, "RPBE": 1.86, "optB86b-vdW": 1.89}, "Ru-rich (where Si vacancies cost nothing)": {"PBEsol": 1.52, "RPBE": 1.13, "optB86b-vdW": 1.31}, "Si-rich": {"r²SCAN": 0.68, "PBEsol": 0.6, "RPBE": 0.66, "optB86b-vdW": 0.71}}, "activation energy with equilibrium vacancies, eV": {"Ru-rich (where Si vacancies cost nothing)": {"r²SCAN": 4.22, "PBEsol": 4.76, "RPBE": 4.0, "optB86b-vdW": 4.25}, "Si-rich": {"r²SCAN": 3.95, "PBEsol": 3.84, "RPBE": 3.53, "optB86b-vdW": 3.65}}, "binding energy of the lowest pair, eV": {"r²SCAN": 0.11, "PBEsol": 0.11, "RPBE": 0.1, "optB86b-vdW": 0.11}, "activation energy at a fixed concentration of vacancies, eV": {"r²SCAN": 3.27, "PBEsol": 3.24, "RPBE": 2.87, "optB86b-vdW": 2.94}, "r²SCAN binding energy of a pair 5.05 Å apart, eV": 0.05, "the path's highest hop that moves the guest": {"in which": "the guest moves 4.13 Å, an atom of Si moves 2.73 Å and an atom of Si moves 2.73 Å", "its top over the lowest pair, eV": {"r²SCAN": 1.17, "PBEsol": 1.17, "RPBE": 1.0, "optB86b-vdW": 1.0}}, "directions": "That barrier is for travel in all three dimensions."}, "rates": {"about": "Each is log₁₀ of a rate in s⁻¹, as ν exp(−E/kT) with that functional's energy. ν is 4.3 THz, the frequency in a sine-shaped well of the limiting hop's r²SCAN height, length and mass. That leaves out the entropy and the number of equivalent hops, which can add two or more decades, and an error of 0.1 eV is 0.75 decades at 400 °C.", "one pair's passages over the highest saddle": {"100 °C": {"r²SCAN": -33.0, "PBEsol": -32.7, "RPBE": -27.4, "optB86b-vdW": -28.5}, "400 °C": {"r²SCAN": -12.7, "PBEsol": -12.5, "RPBE": -9.6, "optB86b-vdW": -10.2}, "800 °C": {"r²SCAN": -3.2, "PBEsol": -3.1, "RPBE": -1.3, "optB86b-vdW": -1.7}}}, "the lowest form, in r²SCAN": {"form": "The guest is on a site of Ru, 0.01 Å from its centre. Empty site: Ru (4.1 Å from the guest).", "guest's nearest atoms' distances, Å": {"Si": [2.49, 2.49, 2.5, 2.5, 2.51, 2.51, 2.55, 2.55], "Ru": [2.83, 2.83, 2.87, 2.88, 2.91, 2.91]}, "guest's Bader charge, e": 1.53, "guest's Bader volume, Å³": 2.5, "guest's moment, μB": 0.0, "relaxation volume, Å³": -7.3, "atoms around the guest (x y z from it, Å)": "Si -1.44 1.44 1.44; Si -1.44 -1.44 1.44; Si 1.45 1.44 -1.44; Si 1.45 -1.44 -1.44; Si -1.45 -1.44 -1.46; Si -1.45 1.44 -1.46; Si 1.53 1.36 1.52; Si 1.53 -1.36 1.52; Ru 0.01 2.83 0.01; Ru 0.02 -2.83 0.01; Ru -2.87 0.00 -0.01; Ru 0.00 0.00 -2.88; Ru -0.01 0.00 2.91; Ru 2.91 0.00 -0.03"}, "the highest saddle, in r²SCAN": {"on a hop in which": "an atom of Ru moves 2.9 Å", "guest's nearest atoms' distances, Å": {"Si": [2.2, 2.23, 2.39, 2.41, 2.47, 2.74, 2.77, 2.84], "Ru": [2.51, 2.6, 2.62]}, "guest's Bader charge, e": 1.53, "guest's Bader volume, Å³": 2.3, "guest's moment, μB": 0.0, "relaxation volume, Å³": 0.2, "atoms around the guest (x y z from it, Å)": "Si -1.31 -1.21 -1.29; Si 1.16 1.47 1.20; Si 1.74 -1.14 -1.18; Si -1.20 -1.13 1.76; Si -1.19 1.82 -1.17; Ru 0.23 -2.49 0.25; Ru 0.24 0.32 -2.56; Ru -2.58 0.32 0.26; Si 1.68 1.79 -1.21; Si -1.24 1.79 1.71; Si 1.89 -0.94 1.91; Ru 3.20 0.33 0.21; Ru 0.20 0.33 3.23; Ru 0.25 3.40 0.27"}, "path": {"about": "Energies here are r²SCAN's with the quicker settings, over form A, which is the lowest with the final ones. These hops can be repeated without end, and each round advances the guest by 2.06 Å along [0 1 1] on average.", "forms": {"A": {"energy, eV": 0.0, "form": "The guest is on a site of Ru, 0.01 Å from its centre. Empty site: Ru (4.1 Å from the guest)."}, "B": {"energy, eV": 0.08, "form": "The guest is on a site of Ru, 0.36 Å from its centre. Empty site: Ru (4.7 Å from the guest)."}}, "hops": [{"from": "A", "to": "B", "in which": "an atom of Ru moves 2.9 Å", "top, eV": 3.19}, {"from": "B", "to": "A", "in which": "an atom of Ru moves 2.9 Å", "top, eV": 3.19}, {"from": "A", "to": "A", "in which": "the guest moves 4.13 Å, an atom of Si moves 2.73 Å and an atom of Si moves 2.73 Å", "top, eV": 1.17}]}, "notes_on_the_results": {"doubts": ["A host atom's hop limits the path, and atoms can take wrong sites well under its top. Cycles with two host atoms on wrong sites weren't tried, so the barrier is an upper bound."]}, "run_times": ["r²SCAN relaxation of the perfect supercell, in our DFT code (108 atoms): 90 s on 16 vCPUs (Intel Xeon).", "r²SCAN single points at the full cutoff, on the fine mesh with a search for lower electronic states, and on the coarse mesh, in our DFT code, 7 runs (107 to 108 atoms): 39 to 54 s each on one H100.", "single points in PBEsol, RPBE, optB86b-vdW, in our DFT code, 4 runs (107 to 108 atoms): 10 to 23 s each on one H100.", "relaxations of a reference crystal or molecule in each functional, in our DFT code, 8 runs (2 to 8 atoms): 6 to 18 s each on 8 vCPUs (AMD EPYC, Intel Xeon).", "a search for forms and paths with the learned potential PET-OMat-S 1.0, which only proposes structures (107 atoms): 620 s on 8 vCPUs (Intel Xeon).", "a stretch of the search for the lowest path, which is many r²SCAN relaxations and elastic bands, in our DFT code (107 atoms): 132 s on one H100.", "a search for single sites' forms with the learned potential PET-OMat-S 1.0, which only proposes structures, 2 runs (107 to 108 atoms): 56 to 286 s each on 4 vCPUs (AMD EPYC, Intel Xeon).", "r²SCAN relaxations of one site, in our DFT code, 2 runs (107 to 108 atoms): 37 to 60 s each on 8 vCPUs (AMD EPYC, AMD EPYC 9755)."]}